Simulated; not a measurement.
{"formula": "Sr3Ag4Si4", "space_group": "Immm", "property": "optical response and colour of a metal", "method": {"name": "r²SCAN", "program": "dft", "known_error": "In our tests on 21 metals, its reflectance near 633 nm missed the measured one by 4 percentage points in the median, but by 19 to 28 in copper, TiN and AuAl₂, and in an earlier test by 38 in VN."}, "notes": ["The spectrum is that of independent particles, without local fields or spin–orbit coupling. The free electrons' damping isn't calculated, but taken as 0.1 eV. The transitions between bands are smeared by 0.1 eV, and their lifetimes, which would smooth peaks and dips, are left out.", "A reflectance is a flat surface's at normal incidence, and the colour is that of its mirror reflection in daylight. They and ε are means over polarisations. The film is free-standing and has that mean ε, and the sunlight is AM1.5G. The sphere is far smaller than the wavelength, and a value for a range is a mean over photon energy.", "r²SCAN puts the filled d bands of Ag too high, so any transitions from them begin too low, in a true metal by some tenths of an eV.", "The lowest plasmon is taken as the first energy at which ε₁ rises through zero with an ε₂ under 2, or under 5 if that zero is sharp. The strongest peak of energy loss can lie far higher. Over 8 eV ε₁ often grazes zero, so the plasmon can be many eV wide, and another zero could have counted. Its energy hasn't been tested against measurement."], "structure": {"cell": {"a": 4.422, "b": 4.456, "c": 25.45}, "sites": [["Sr", "2a", 0, 0, 0], ["Sr", "4j", 0.5, 0, 0.1489], ["Ag", "4i", 0, 0, 0.2499], ["Ag", "4j", 0.5, 0, 0.4037], ["Si", "4i", 0, 0, 0.4541], ["Si", "4j", 0.5, 0, 0.3041]], "relaxed_in": "r²SCAN", "starting_structure": "a calculated one from the Alexandria database"}, "values": {"unscreened_plasma_energy_of_free_electrons_eV": 4.07, "least_unscreened_plasma_energy_over_polarisations_eV": 3.81, "polarisation_of_plasmon_and_onset": "along a", "lowest_plasmon_eV": 12.56, "interband_onset_eV": null, "reflectance_percent": {"450 nm": 36, "550 nm": 40, "633 nm": 43, "650 nm": 43}, "permittivity_at_633_nm": {"ε1": -0.69, "ε2": 8.3}, "interband_ε2": {"0.5 eV": 42, "0.75 eV": 35, "1 eV": 17, "1.25 eV": 14, "1.5 eV": 9.8, "2 eV": 8.2, "3 eV": 8.7, "5 eV": 6.8}, "plasmonic_quality_−ε1/ε2_at_633_nm": 0.08, "colour_CIELAB": {"L*": 70, "a*": 1, "b*": 5, "C*": 5}, "sunlight_absorbed_by_an_opaque_piece_percent": 47, "daylight_through_a_10_nm_film_percent": 48, "width_of_hyperbolic_range_eV": 0.0, "absorption_of_a_small_sphere_in_water_um2_per_um3": {"400 to 700 nm": 23, "700 to 1350 nm": 11}, "mean_interband_ε2_from_800_to_2500_nm": 22}, "ground_state": {"method": "r²SCAN", "program": "dft", "energy_above_hull_meV_per_atom": 82, "magnetic_order": "none"}, "notes_on_the_results": {"notes": ["The free electrons' plasma energy is 4.07 eV (4.4 along a, 4.0 along b and 3.8 along c). The plasmon is given for light polarised along a, where the crystal conducts best. That polarisation's ε₁ first rises through zero at 2.21 eV, but with an ε₂ of 8.6 that is too damped to count as a plasmon. The lowest zero that is sharp, or has little loss, is the plasmon at 12.56 eV. By axis, the lowest plasmons are: none under 8 eV (a zero at 2.21 eV is too damped) along a, none under 8 eV (a zero at 1.49 eV is too damped) along b and 2.79 eV along c.", "Up to 8 eV, the mean ε₂ of the transitions between bands has a local peak of 9.1 at 3.1 eV. For light polarised along a, the ε₂ of the transitions between bands is already over 1 at 0.3 eV, the lowest energy that is looked at, so no onset is given. A clear window, in which it stays under 1 just above the plasmon, is looked for only where the plasmon lies under 5 eV.", "At 633 nm, by axis, ε is −0.42 + 10i along a, 5.0 + 5.3i along b and −6.7 + 9.4i along c. Depending on the polarisation, it reflects 43% along a, 25% along b and 60% along c, a contrast of 35 points.", "The absorption of a small sphere of it in water has no strong, clear peak between 0.5 and 5 eV, but rises to 62 μm² per μm³ by 5 eV. The sphere's plasmon needs ε₁ near −3.5 and a small ε₂.", "From 1.49 eV to 2.99 eV, ε₁ is negative for one polarisation and positive for another, and that is the widest of several such stretches. But to count as hyperbolic it has to be larger in size than ε₂ in both, and no such range is 0.05 eV wide. Within that stretch it comes nearest at 1.86 eV, where ε is −0.77 + 10i along a, 4.3 + 4.9i along b and −8.2 + 9.2i along c."]}, "run_times": {"this_property": ["r²SCAN single point with independent-particle optics (11 atoms, 240 k-points, 150 bands, k·p interpolation between the k-points): 3.1 min on 4 vCPUs (AMD EPYC)."]}}